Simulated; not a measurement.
{"formula": "Ce2O2S", "space_group": "P-3m1", "property": "band gap", "method": {"name": "HSE06, without phonons or spin–orbit coupling", "program": "dft", "known_error": "We have no test on such magnets, and in our tests on 44 magnetic insulators of 3d metals HSE06 missed the measured gap by 0.7 eV on average."}, "notes": ["The least direct gap is taken within one spin.", "The remaining notes are on the crystal's structure and ground state.", "r²SCAN leaves the 4f electron of trivalent Ce at the Fermi level, which can make an insulator a metal. A partly filled 4f shell has several states in r²SCAN, and a calculation can end in one that is up to 0.1 eV per atom above the lowest.", "r²SCAN can choose the wrong magnetic order, or give one to a crystal that really has none."], "caution": "The crystal's structure or ground state is in some doubt; see the notes after the results.", "values": {"band_gap_eV": 2.32, "gap_type": "indirect", "valence_top_at": "Γ", "conduction_bottom_at": "K", "least_direct_gap_eV": 2.57, "least_direct_gap_at": "K"}, "structure": {"cell": {"a": 3.989, "c": 6.896}, "sites": [["Ce", "2d", "1/3", "2/3", 0.2811], ["O", "2d", "1/3", "2/3", 0.6284], ["S", "1a", 0, 0, 0]], "relaxed_in": "r²SCAN", "starting_structure": "a calculated one from the Materials Project"}, "ground_state": {"method": "r²SCAN", "program": "dft", "energy_above_hull_meV_per_atom": 0, "band_gap_eV": 0.16, "magnetic_order": "ferromagnetic", "kind_of_order_is_decided_in_this_method": false}, "notes_on_the_results": {"notes": ["Both edges belong to the majority spin.", "The remaining notes are on the crystal's structure and ground state.", "The magnetic order is undecided, since no other order was obtained on this structure.", "The gap depends on the order: in r²SCAN and on the same k-points, another state, with opposed spins and no net moment, has a gap that is 0.20 eV wider.", "A distortion to a lower symmetry shifts atoms by up to 0.01 Å, which is averaged out in the structure that is given."]}, "run_times": {"this_property": ["HSE06 single point with band energies (5 atoms, 81 k-points, bands at 8 k-points, spin-polarised): 8.6 min on 16 vCPUs (AMD EPYC)."]}}